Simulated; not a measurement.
{"fragment": "B", "formula": "B", "face": "PtSi(011)", "about": "Part of a survey of atoms and small clusters of C, B, Si and P, some with N or O, which a precursor or co-reactant might leave in the thermal atomic layer deposition of PtSi on itself. The slab was cut from the crystal at rev-vdW-DF2's lattice (a = 5.657, b = 3.626, c = 5.967 Å), and is 8.2 Å thick, with its lowest 50% of atoms held and Si outermost. In rev-vdW-DF2 it had the lowest surface energy of 37 endings of 9 low-index faces that aren't polar, each in its smallest cell, at chemical potentials midway between those of the film's equilibria with its two neighbouring solids. In rev-vdW-DF2's tests of this slab with Cl, CO and an adatom, a finer k-mesh than the energies' moved an energy of adsorption by up to 0.02 eV (1.4%), and more held layers by 0.11 eV (9.7%), where the percentages are of those energies' mean size.", "method": "Plane-wave PAW DFT. rev-vdW-DF2 made the structures and vibrations, from starts that learned potentials proposed, and r²SCAN+rVV10, optB88-vdW and RPBE are single points on those structures. optB88-vdW is close kin to rev-vdW-DF2, so their agreement shows little, and RPBE has no dispersion, so it binds large fragments too weakly. A star marks what is adsorbed. Each fragment is alone in its cell on a clean face, where a film that grows is crowded and rough. Energies are electronic, with no zero-point energy unless they say so. The slab is Pt48Si48, with its lowest 48 atoms held, in a cell of 1.58 nm² by 22.5 Å, with a dipole correction. Its k-mesh is 2×2 shifted for structures and 2×2 shifted for energies, which are extrapolated from a Gaussian smearing of 0.2 eV. Each energy had a search for lower electronic states. rev-vdW-DF2's also tested for a magnet, and the other methods have spin only where it found one. Free molecules and solids were relaxed in rev-vdW-DF2 too, in cells and meshes of their own, and each method has one cutoff for them and the slab. Atoms count as bonded within 1.22 times the sum of their covalent radii plus 0.1 Å, and hollows of different stacking aren't told apart. Wavenumbers are with the slab held still, so by the reduced mass the stretch of a bond to one of its atoms is too low, by up to about half where that atom is much the lighter.", "search": "The learned potential PET-MAD relaxed 32 starts, which were made by docking it at random sites. Another learned potential relaxed 48 more starts. DFT relaxed 2 of the proposed structures.", "known_errors": ["Against 9 binding energies of H, O and small molecules on Ru, Rh and Ir, derived from measurements, the mean absolute error was 0.33 eV (29% of the mean size) in rev-vdW-DF2, 0.49 (43%) in r²SCAN+rVV10, 0.33 (29%) in optB88-vdW and 0.29 (25%) in RPBE. In rev-vdW-DF2, all of them were too strong. RPBE's error is mostly that of NH₃ and two alkanes, which it binds too weakly or not at all. In rev-vdW-DF2, 7 differences between them of over 0.2 eV (0.61 on average) were 25% off, and 100% had the right sign. So rev-vdW-DF2 missed our pass mark (0.2 eV and 25%, with differences under 50% off and 85% right in sign). Trends between faces are barely tested. No measured case had a halogen, a precursor or a large ligand, or was on Mo or a compound.", "No measured case had B, Si, P, a bare cluster or a C–C scission, and the error in an energy of formation grows with each atom.", "A random 75 early fragments were searched again, about three times as hard and from another seed. In rev-vdW-DF2 that found a state over 0.1 eV lower (3% of a mean formation energy) in 6 of them, by at most 0.8 eV. The larger ones among them had had about 50 to 65 starts on PET-MAD, where later ones have 112."], "formation_energy_eV": {"reaction": "BH3(g) → B* + 1.5 H2(g)", "rev-vdW-DF2": 0.34, "r²SCAN+rVV10": 0.23, "optB88-vdW": 0.48, "RPBE": 0.48, "range": "0.25 eV, 65% of their mean size (0.25 eV without RPBE)", "signs": "agree"}, "in_rev-vdW-DF2": {"bonded": "B to 2 Pt and 2 Si", "bonds_to_the_slab_Å": {"B1–Si(s)": [1.92, 1.93], "B1–Pt(s)": [2.26, 2.34]}, "bader_charge_e": -1.01, "work_function_eV": {"clean": 5.07, "with_it": 5.06}, "d_band_centre_of_the_bonded_atoms_when_clean_eV": -3.4, "largest_move_of_a_slab_atom_Å": 0.12, "wavenumbers_cm-1": "223 424 785", "poses_and_their_eV_above_it_on_the_structures_mesh": [["B to 2 Pt and 2 Si", 0.0], ["B to 2 Pt and 2 Si", 0.15]], "structure_Å": "B1 0.00 0.00 0.65; Pt(s) -0.90 0.94 -1.20; Pt(s) 1.13 -1.15 -1.05; Si(s) -1.13 -1.44 0.07; Si(s) 1.33 1.24 0.01"}, "run_times": ["a search for a fragment's poses with the learned potential PET-MAD (97 atoms): 136 s on 16 vCPUs (Intel Xeon).", "relaxations with a learned potential, and not DFT (97 atoms): 3 s on one shared H100.", "rev-vdW-DF2 relaxation of a slab, 3 runs (96 to 97 atoms): 43 to 101 s each on 16 vCPUs (AMD EPYC).", "rev-vdW-DF2 single point on a slab, with a search for lower electronic states, 3 runs (96 to 97 atoms): 43 to 395 s each on 16 vCPUs (AMD EPYC).", "r²SCAN+rVV10 single point on a slab, with a search for lower electronic states, 2 runs (96 to 97 atoms): 204 to 512 s each on 16 vCPUs (AMD EPYC, Intel Xeon).", "optB88-vdW single point on a slab, with a search for lower electronic states, 2 runs (96 to 97 atoms): 36 to 54 s each on 16 vCPUs (AMD EPYC).", "RPBE single point on a slab, with a search for lower electronic states, 2 runs (96 to 97 atoms): 36 to 123 s each on 16 vCPUs (AMD EPYC, Intel Xeon).", "rev-vdW-DF2 force constants of an adsorbate by finite differences in the DFT code (97 atoms): 142 s on 16 vCPUs (Intel Xeon)."]}